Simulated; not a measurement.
{"formula": "Ca4Si2O7F2", "space_group": "P2_1/c", "property": "point defect", "of": {"defect": "F vacancy", "site": ["F", "4e", 0.4274, 0.505, 0.6003]}, "method": {"name": "r²SCAN supercell at one k-point, searched from several starting structures in PBEsol, corrected for its size, and set against HSE06's band edges", "program": "VASP 6.6.1, with our DFT code for the band edges and the permittivity, and pydefect 0.10.1 for the correction", "known_error": "Seven anion vacancies' levels were 0.6 eV from measured ones on average; formation energies were 0.5 eV off for Schottky and Frenkel pairs, nearly all in halides, and a like calculation of neutral oxygen vacancies was 0.8 eV off."}, "notes": ["The remaining notes are on the crystal's structure and ground state.", "The gap in r²SCAN is typically 20 to 30% too narrow, by our tests."], "caution": "Some of these results are doubtful; see the notes after them.", "structure": {"cell": {"a": 7.524, "b": 10.527, "c": 10.88, "beta": 109.5}, "sites": [["Ca", "4e", 0.0296, 0.0847, 0.3159], ["Ca", "4e", 0.1639, 0.6326, 0.586], ["Ca", "4e", 0.3298, 0.1351, 0.9239], ["Ca", "4e", 0.4703, 0.5964, 0.2007], ["Si", "4e", 0.227, 0.194, 0.6326], ["Si", "4e", 0.3477, 0.6918, 0.8778], ["O", "4e", 0.0887, 0.2358, 0.4904], ["O", "4e", 0.2184, 0.0467, 0.67], ["O", "4e", 0.2291, 0.2187, 0.2559], ["O", "4e", 0.2209, 0.7195, 0.2599], ["O", "4e", 0.3024, 0.5447, 0.8374], ["O", "4e", 0.3612, 0.7324, 0.0242], ["O", "4e", 0.4363, 0.2292, 0.6209], ["F", "4e", 0.0748, -0.0005, 0.8968], ["F", "4e", 0.4274, 0.505, 0.6003]], "relaxed_in": "r²SCAN", "starting_structure": "a measured one from the Crystallography Open Database"}, "values": {"host_band_gap_eV": 6.45, "stable_charges": [1, 0, -1], "further_charges_may_be_stable": true, "transition_levels": [{"charges": "+1/0", "above_valence_band_eV": 4.63, "below_conduction_band_eV": 1.82}, {"charges": "0/-1", "above_valence_band_eV": 5.9, "below_conduction_band_eV": 0.55}], "formation_energy_with_fermi_level_at_valence_band_top_eV": {"+1": -3.06, "0": 1.57, "-1": 7.47}, "formation_energy_with_fermi_level_in_mid_gap_eV": 0.17, "growth_for_these_energies": {"favours_the_defect": "most", "chemical_potentials_from_elements_at_0_K_eV": {"F": -5.5}, "in_equilibrium_with": ["elemental Si", "solid CaF₂ from the Materials Project", "solid Ca₂SiO₄ from the Materials Project"]}, "opposite_growth": {"chemical_potentials_from_elements_at_0_K_eV": {"F": -3.35}, "in_equilibrium_with": ["O₂ gas at 1000 K and 1 bar", "solid CaF₂ from the Materials Project", "solid CaSiO₃ from the Materials Project"], "adds_to_formation_energy_eV": 2.15}, "unpaired_electrons": {"+1": 0, "0": 1, "-1": 0}, "capture_of_a_carrier": {"charge_before": 0, "captures": "hole", "zero_phonon_line_eV": 4.63, "relaxation_energy_eV": 1.43, "mean_phonon_energy_meV": 47, "huang_rhys_factor": 30.7, "classical_barrier_to_nonradiative_capture_eV": 1.78, "emission_peak_if_radiative_eV": 3.2, "emission_width_at_300_K_eV": 0.72}}, "ground_state": {"method": "r²SCAN", "program": "our DFT code", "energy_above_hull_meV_per_atom": 0, "magnetic_order": "none"}, "notes_on_the_results": {"notes": ["Charges from +1 to −1 were calculated, in a supercell of 120 atoms whose images lie 11.0 Å apart. There, at one mean-value k-point, away from Γ, VASP relaxed seven defect structures with PBEsol, and then, with r²SCAN, the best at each charge that the defect held. A relaxation stops, often at its first step in the second functional, once it is predicted to gain under 4 meV more in the first or 8 meV in the second, and that gain is counted. One that runs out of steps may have up to 50 meV left. The size correction (after Kumagai and Oba) uses a static permittivity of 7.8 to 9.0 by axis. Of two sites it is on the one that is lowest at a charge of +1, by 0.07 eV in PBEsol. Its other charges were started only there, and on another site its levels may differ.", "Aligned by the mean electrostatic potential, HSE06's valence-band top lies 0.79 eV below r²SCAN's, and its conduction-band bottom 0.30 eV above r²SCAN's, whose gap is 5.36 eV with the supercell's settings. Unless it is said below, a deep level stays put while those edges move, so its depth changes by that edge's shift.", "At a charge of +1, its 4 nearest Ca (at first 2.30 to 2.37 Å away) move about 0.15 Å outwards, and its nearest F (at first 2.75 Å away) moves about 0.25 Å inwards. At a charge of 0, with one unpaired electron and 67% of the atoms' spin on four Ca, its 4 nearest Ca (at first 2.30 to 2.37 Å away) move by under 0.05 Å on average, and its nearest F (at first 2.75 Å away) moves about 0.05 Å inwards. At a charge of −1, its 4 nearest Ca (at first 2.30 to 2.37 Å away) move about 0.05 Å inwards, and its nearest F (at first 2.75 Å away) moves about 0.1 Å outwards.", "At a charge of 0 the defect can capture a hole from the valence-band top, which frees 4.63 eV. The atoms then move, by 3.7 amu^½ Å in mass-weighted distance, and give 1.43 eV to phonons, so the emission peaks at 3.20 eV. Of that relaxation, 0.43 eV is the correction for the cell's size, mostly for the ions' polarisation beyond it. The motion and its forces are only those within the cell. By the forces that set off that motion, the phonons' mean energy is 47 meV, and so the Huang–Rhys factor is 31. That makes the band 0.61 eV wide at half its height in the cold, and 0.72 eV at 300 K. The two states' parabolas cross 1.8 eV up, which is the classical barrier to capture without light. Any error in HSE06's gap passes into these energies. Stiff modes rule the phonons' mean energy, so the Huang–Rhys factor is a lower bound. The hole is taken from its band's edge, though by this method it first traps itself in this crystal, by 1.17 eV, which would lower the zero-phonon line by as much. In our tests in GaN, this method's emission peaks were 0.15 to 0.9 eV too low.", "With the Fermi level at the conduction-band bottom, O on F's site and a distant vacancy of O together cost 1.0 eV less, so there this vacancy may turn into such a pair.", "F₂ and O₂ are taken as no richer than at 1000 K and 1 bar, and all else is at 0 K. With the Fermi level less than 3.06 eV above the valence-band top its energy is below zero, so it would form until it had pushed the Fermi level back.", "HSE06 often makes so wide a gap too narrow, by a few tenths of an eV or, in the widest, by over 2 eV, so levels may lie further from one edge or both than is given, and one just inside the true gap may be missed. The edges' error also passes into the formation energies of charged states, and of those with a shallow or localised carrier."]}, "run_times": {"this_property": ["Our DFT code, r²SCAN single point (60 atoms, 20 k-points): 13 s on 16 vCPUs (AMD EPYC).", "Our DFT code, HSE06 single point with band energies (60 atoms, 6 k-points, bands at 1 k-point): 3.2 min on 32 vCPUs (AMD EPYC).", "Our DFT code, r²SCAN single point with band energies (60 atoms, 24 k-points, bands at 4 k-points): 23 s on 16 vCPUs (AMD EPYC).", "Our DFT code, r²SCAN DFPT Γ-point phonons, permittivity and Born charges with their ground state (60 atoms, 20 k-points, further k-points of its own for the field's response): 6.3 min on 16 vCPUs (AMD EPYC).", "pydefect, finite-size charge corrections, 8 runs: 2 to 3 s each on 4 vCPUs, summing to 22 s.", "Its runs, timed or not, include those on the perfect crystal, and any on an element, but not those behind its hull of competing phases."]}}